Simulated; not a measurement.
{"step": "CH2CCH* → CH2CC* + H*", "face": "Mo(111)", "about": "Part of a network of reactions for the thermal atomic layer deposition of Mo on itself. The slab was cut from the crystal at rev-vdW-DF2's lattice (a = 3.149 Å), and is 9.7 Å thick, with its lowest 50% of atoms held. In rev-vdW-DF2 its surface energy is 8% above that of the lowest face that was tried, (110). In rev-vdW-DF2's tests of this slab with Cl, CO and an adatom, a finer k-mesh than the energies' moved an energy of adsorption by up to 0.03 eV (1.5%), a wider cell (where the site was the same) by 0.010 eV (0.6%), and more held layers by 0.06 eV (3.7%), where the percentages are of those energies' mean size.", "method": "Plane-wave PAW DFT in our DFT code. rev-vdW-DF2 made the structures and vibrations, from starts that learned potentials proposed, and r²SCAN+rVV10, optB88-vdW and RPBE are single points on those structures. optB88-vdW is close kin to rev-vdW-DF2, so their agreement shows little, and RPBE has no dispersion, so it binds large fragments too weakly. A star marks what is adsorbed. Each fragment is alone in its cell on a clean face, where a film that grows is crowded and rough. Energies are electronic, with no zero-point energy unless they say so. The slab is Mo84, with its lowest 42 atoms held, in a cell of 1.20 nm² by 25 Å, with a dipole correction. Its k-mesh is 2×2 shifted for structures and 3×3 shifted for energies, which are extrapolated from a Gaussian smearing of 0.2 eV. Each energy had a search for lower electronic states. rev-vdW-DF2's also tested for a magnet, and the other methods have spin only where it found one. Wavenumbers are with the slab held still, so by the reduced mass the stretch of a bond to one of its atoms is too low, by up to about half where that atom is much the lighter. Reactants and products are each at their lowest found, and apart, from runs that aren't among those timed here. Atoms count as bonded within 1.22 times the sum of their covalent radii plus 0.1 Å, and hollows of different stacking aren't told apart.", "search": "The learned potential PET-MAD began 18 scans and 40 guesses with the bonds half made, and refined the lowest, which it also tried at 24 other places. Another learned potential climbed from 32 copies of the lowest tops. DFT tried 2 of the lowest paths, and a lower one may exist. Moves between sites and conformers are taken to be faster than the step. One calculator jumped between all these structures, which is the likely cause of any warning on its trajectory's energy.", "known_errors": ["Against 15 barriers of small molecules on Ru, Rh, Ir and NiAl, derived from measurements (three are those of functionals that match molecular beams, one of them RPBE), the mean absolute error was 0.41 eV (46% of the mean size) in rev-vdW-DF2, 0.50 (55%) in r²SCAN+rVV10, 0.35 (39%) in optB88-vdW and 0.16 (18%) in RPBE. On average rev-vdW-DF2 put the 7 from the gas 0.56 eV (77%) too low, the 5 splittings on the surface 0.29 eV (31%) too low and the 3 recombinations 0.28 eV (22%) too high. In rev-vdW-DF2, 29 differences between them of over 0.2 eV (0.87 on average) were 58% off, and 86% had the right sign. So rev-vdW-DF2 missed our pass mark (0.2 eV and 25%, with differences under 50% off and 85% right in sign). RPBE met it. Trends between faces are barely tested. No measured case had a halogen, a precursor or a large ligand, or was on Mo or a silicide.", "A random 162 steps were searched again on PET-MAD alone, about three times as hard and from another seed. In rev-vdW-DF2 its top was over 0.1 eV lower (about 14% of a typical barrier) in 24, and that much higher in 11. Only 10 of the lower ones were converged saddles that lead to the products, and those were at most 0.5 eV lower.", "As a test of the program alone, VASP made r²SCAN+rVV10 single points on the same structures for 1099 steps of smaller fragments without spin. Its barriers differed from our DFT code's by a mean 0.004 eV (0.6% of their mean size), and by at most 0.03."], "outcome": "The top is a saddle that was converged on DFT's forces, with a negative curvature along its mode. DFT relaxations from its two sides gave the structures before and after it. Those could stop at 0.05 eV/Å, so either may be a shelf and no true minimum.", "top_above_the_reactants_eV": {"rev-vdW-DF2": 0.53, "r²SCAN+rVV10": 0.53, "optB88-vdW": 0.55, "RPBE": 0.53, "range": "0.02 eV, 4% of their mean size (0.02 eV without RPBE)"}, "reaction_energy_eV": {"rev-vdW-DF2": -0.34, "r²SCAN+rVV10": -0.4, "optB88-vdW": -0.36, "RPBE": -0.38, "range": "0.06 eV, 16% of their mean size (0.06 eV without RPBE)", "signs": "agree"}, "rates": {"about": "By transition-state theory, at kT/h over the highest in free energy of the top and the two sides, with no tunnelling, diffusion or count of equivalent paths. Where two fragments meet, a constant is per site, and is to be multiplied by both coverages. The adsorbate's atoms vibrate harmonically on a rigid slab, with imaginary modes and those under 50 cm⁻¹ raised to that, which understates the entropy of what is loosely bound.", "°C": [200, 300, 400], "forward": {"rev-vdW-DF2_zero_point_change_to_the_top_eV": -0.12, "rev-vdW-DF2_prefactor_over_the_top_at_300_°C_per_s": "1.2e+13", "log10_rate_constant_per_s": {"rev-vdW-DF2": [8.7, 9.5, 10.1], "r²SCAN+rVV10": [8.6, 9.4, 10.1], "optB88-vdW": [8.4, 9.3, 9.9], "RPBE": [8.6, 9.5, 10.1], "range": [0.3, 0.2, 0.2], "range_without_RPBE": [0.3, 0.2, 0.2]}}, "backward": {"rev-vdW-DF2_zero_point_change_to_the_top_eV": -0.02, "rev-vdW-DF2_prefactor_over_the_top_at_300_°C_per_s": "7.4e+12", "log10_rate_constant_per_s": {"rev-vdW-DF2": [3.8, 5.4, 6.6], "r²SCAN+rVV10": [3.1, 4.8, 6.1], "optB88-vdW": [3.4, 5.1, 6.2], "RPBE": [3.4, 5.1, 6.3], "range": [0.7, 0.6, 0.5], "range_without_RPBE": [0.7, 0.6, 0.5]}}}, "in_rev-vdW-DF2": {"apart": {"CH2CCH*": "C to 4 Mo (×2); C to 1 Mo", "CH2CC*": "C to 4 Mo (×2); C to 1 Mo", "H*": "H to 2 Mo"}, "along_the_path": {"before": {"eV_against_the_top_on_the_structures_mesh": -0.51, "parting_C1–H2_Å": 1.14, "bonded": "C to 4 Mo (×2); C to 1 Mo"}, "top": {"eV_against_the_top_on_the_structures_mesh": 0.0, "parting_C1–H2_Å": 1.53, "bonded": "C to 4 Mo (×2); H to 1 Mo; C to 1 Mo"}, "after": {"eV_against_the_top_on_the_structures_mesh": -0.91, "parting_C1–H2_Å": 2.82, "bonded": "C to 4 Mo (×2); H to 2 Mo; C to 1 Mo"}}, "at_the_top": {"bonds_to_the_slab_Å": {"C1–Mo(s)": [2.2, 2.21, 2.22, 2.32], "H2–Mo(s)": [1.79], "C3–Mo(s)": [2.22, 2.36, 2.51, 2.55], "C4–Mo(s)": [2.24]}, "own_bonds_Å": {"C1–C3": 1.46, "C3–C4": 1.44, "C4–H5": 1.1, "C4–H6": 1.1}, "bader_charge_e": -1.68, "bader_charges_e": {"C1": -0.78, "H2": -0.17, "C3": -0.51, "C4": -0.27, "H5": 0.02, "H6": 0.02}, "work_function_eV": {"clean": 4.27, "with_it": 4.28}, "d_band_centre_of_the_bonded_atoms_when_clean_eV": -0.16, "largest_move_of_a_slab_atom_Å": 0.1, "wavenumbers_cm-1": "1001i 188 261 276 344 370 434 476 559 660 778 902 1027 1218 1378 1694 2943 3031", "structure_Å": "C1 0.00 0.00 0.52; H2 0.83 1.10 1.18; C3 0.92 -1.07 0.87; C4 1.95 -0.96 1.86; H5 1.95 -0.09 2.52; H6 2.30 -1.89 2.34; Mo(s) 0.80 -0.20 -1.52; Mo(s) -1.85 0.27 -0.68; Mo(s) -0.87 -2.09 0.05; Mo(s) -0.07 2.16 0.04; Mo(s) 1.62 -2.71 -0.69; Mo(s) 3.26 -0.65 0.07"}}, "run_times": ["a search for a fragment's poses with the learned potential PET-MAD (90 atoms): 400 s on 16 vCPUs (AMD EPYC).", "a search for a step's saddles with the learned potential PET-MAD (90 atoms): 343 s on 16 vCPUs (AMD EPYC).", "rev-vdW-DF2 search for a saddle and its ends in our DFT code, with the learned potential PET-MAD choosing the steps (90 atoms): 2,031 s on 16 vCPUs (Intel Xeon).", "rev-vdW-DF2 relaxation of a slab in our DFT code (84 atoms): 71 s on 16 vCPUs (Intel Xeon).", "rev-vdW-DF2 single point on a slab in our DFT code, with a search for lower electronic states, 3 runs (84 to 90 atoms): 55 to 929 s each on 16 vCPUs (AMD EPYC, Intel Xeon).", "r²SCAN+rVV10 single point on a slab in our DFT code, with a search for lower electronic states, 2 runs (84 to 90 atoms): 183 to 229 s each on 16 vCPUs (AMD EPYC).", "optB88-vdW single point on a slab in our DFT code, with a search for lower electronic states, 2 runs (84 to 90 atoms): 81 to 166 s each on 16 vCPUs (Intel Xeon).", "RPBE single point on a slab in our DFT code, with a search for lower electronic states, 2 runs (84 to 90 atoms): 168 to 201 s each on 16 vCPUs (Intel Xeon).", "searches for saddles and their ends with a learned potential, and not DFT (90 atoms): 21 s on one shared H100.", "rev-vdW-DF2 force constants of an adsorbate by finite differences in our DFT code (90 atoms): 1,479 s on 16 vCPUs (Intel Xeon)."]}